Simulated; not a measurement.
{"formula": "MgV2Ga4", "space_group": "I4/mmm", "property": "orbital make-up of the electronic states", "method": {"name": "r²SCAN, with Löwdin's projections of the states", "program": "our DFT code", "known_error": "In our tests on 61 crystals, our DFT code and VASP agreed within 0.05 eV on a centre and 1 point on a share nine times in ten, but another choice of orbitals often changes a share by 10 to 60% of itself, and typically moves a centre by 0.1 eV, or by 0.3 for an early metal's d and 0.7 for a metal's p."}, "notes": ["Our DFT code projects the states on free atoms' orbitals, made orthogonal by Löwdin's method, and our own script averages over energy, so counts and shares are approximate.", "A shell's centre is the mean energy of the middle 80% of its filled states, over all its element's atoms, and its marks are the means around their 10% and 90% points. Its count includes its share of the bonds, so a formally empty shell has one too.", "Energies are from the Fermi level, and states are counted down to −17 eV. A shell may have gaps between its marks, so its centre is a mean and needn't be a level. Weight in a distant band can pull a mark far out, and the centre too.", "Densities of states are of both spins, and are converged to about 5%, except beside narrow peaks and in dips. Those at the Fermi level are averaged over about 0.1 eV, so beside a steep edge they take in its tail.", "The rest of the states lies in shells that aren't named, such as most elements' outer s, or in no orbital, as between the atoms. Most metals' empty p shells aren't projected on, so their neighbours' counts and shares take in part of that weight.", "The remaining notes are on the crystal's structure and ground state.", "r²SCAN can give a metal moments that are too large, or that the real one lacks, and can choose the wrong order."], "values": {"filled_shells": {"V 3d": {"electrons_per_atom": 4.0, "centre_eV": -1.63, "lower_mark_eV": -4.2, "upper_mark_eV": -0.5}, "Ga 4s": {"electrons_per_atom": 1.1, "centre_eV": -7.05, "lower_mark_eV": -10.0, "upper_mark_eV": -3.0}, "Ga 4p": {"electrons_per_atom": 2.5, "centre_eV": -3.61, "lower_mark_eV": -8.1, "upper_mark_eV": -1.0}}, "states_at_the_fermi_level_per_eV_per_atom": 0.18, "mean_states_per_eV_per_atom_in_ranges_from_the_fermi_level": {"−1.5 to 0 eV": 0.63, "−0.3 to 0 eV": 0.25, "0 to 0.3 eV": 0.18, "0 to 1.5 eV": 0.47}, "shares_at_the_fermi_level_percent": {"V 3d": 60, "Ga 4p": 30, "Ga 4s": 4, "the rest": 6}, "states_at_the_fermi_level_per_eV_per_atom_of_its_element": {"V 3d": 0.37, "Ga 4s": 0.012, "Ga 4p": 0.095}}, "structure": {"cell": {"a": 6.473, "c": 5.301}, "sites": [["Mg", "2a", 0, 0, 0], ["V", "4d", 0, 0.5, 0.25], ["Ga", "8h", 0.2972, 0.2972, 0]], "relaxed_in": "r²SCAN", "starting_structure": "a calculated one, made by putting other elements into a structure from the Materials Project or the Crystallography Open Database and relaxing it with the learned potential PET-OMat"}, "ground_state": {"method": "r²SCAN", "program": "our DFT code", "energy_above_hull_meV_per_atom": 0, "magnetic_order": "antiferromagnetic"}, "notes_on_the_results": {"notes": ["Within 1.5 eV of the Fermi level the density of states, per eV and atom and averaged over about 0.1 eV, is highest (1.16) at −1.00 eV. It stays above half of that from −1.38 to −0.58 eV. Within 1.5 eV of the Fermi level it is lowest (0.17) at +0.10 eV."]}, "run_times": {"this_property": ["Our DFT code, r²SCAN single point with density of states (14 atoms, 252 k-points, 1,300-point k-mesh for the density of states, spin-polarised): 29 s on 16 vCPUs (AMD EPYC)."]}}